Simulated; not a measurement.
{"material": "amorphous Ta₅₇Ti₄₃ oxide", "family": "optical oxide films and glasses", "design": {"base": "Ta", "second": "Ti", "second_percent": 43, "third": null, "third_percent": 0, "fourth": null, "fourth_percent": 0}, "nominal_atomic_percent": {"O": 69.56, "Ta": 17.35, "Ti": 13.09}, "method": "The learned potential PET-MAD-S 1.6 cooled 6 melts of about 101 atoms (starting temperature 4100 to 4300 K) at 90 to 94 K/ps, with its pressure corrected to DFT's, to 45% of their starting temperature, and then to 300 K in a few ps. r²SCAN+rVV10 then relaxed each glass's atoms and volume at 0 K. Springs kept the hot anions from pairing. So fast a quench leaves more disorder than a real glass has, and the composition may really crystallise or unmix. VASP then calculated the cells in r²SCAN+rVV10 at one k-point, without spin. A cell counts as relaxed if no force is over 0.15 eV/Å. A learned potential proposes how the ions follow a strain or a field, and directions in which it slides are pinned. That can leave one cell's modulus a fifth too high. The moduli are Voigt's averages, an upper bound. Neighbours are counted within 1.32 times the cation's usual distance to its three nearest anions, and their means are over the cations. The mean bond length averages each kind of bond's median. The formation energy is from the elements' crystals and molecules, whose runs had their own cutoff and k-meshes, with no correction. The electrons' responses are plain r²SCAN's. The spectrum is of independent electrons on a finer mesh, with the empty bands raised by HSE06's shift. Tauc's line is fitted where α is 30,000 to 200,000 per cm, and no gap is given where it ends well below the cells' lowest transitions. The index is at 633 nm, from ε∞ in a finite field, with that spectrum's dispersion.", "check_against_measurements": {"summary": "Against measurements on dense films and bulk glasses of oxides and oxynitrides, this method's mean error, and its root-mean-square error in a change, were: density 1% low and 5% (45 cases); Young's modulus 18% low and 21% (29 cases); index 1% high and 3% (34 cases); dielectric constant κ 3% low and 37% (76 cases); Tauc gap 13% low and 23% (31 cases, and 1 with no value). Over amorphous materials of all sorts, they were 1% high and 2% for 50 bond lengths, and 1% high and 13% for 53 coordination numbers. No formation energy or thermal conductivity was compared.", "properties": {"density": {"bar": "met", "least_change_taken_as_resolved": "12%"}, "Young's modulus": {"bar": "missed, with an error in a change of 21% (23% among films), against a bar of 11% and 64% for predicting no change", "least_change_taken_as_resolved": "26%"}, "refractive index": {"bar": "missed, with an error in a change of 4.1% among films, against a bar of 3.5% and 19% for predicting no change", "least_change_taken_as_resolved": "7%"}, "dielectric constant κ": {"bar": "missed, with an error in a change of 37% (45% among films), against a bar of 15% and 90% for predicting no change", "least_change_taken_as_resolved": "57%"}, "Tauc gap": {"bar": "missed, with an error in a change of 23%, against a bar of 9% and 39% for predicting no change", "least_change_taken_as_resolved": "26%"}, "mean bond length": {"bar": "missed, with an error in a change of 2.7% among films, against a bar of 2% and 22% for predicting no change", "least_change_taken_as_resolved": "4%"}, "mean coordination number": {"bar": "missed, with an error in a change of 13% (15% among films), against a bar of 10% and 69% for predicting no change", "least_change_taken_as_resolved": "17%"}}}, "density_g_per_cm3": {"mean": 6.308, "standard_error": 0.049, "cells": 6}, "youngs_modulus_gpa": {"mean": 95.873, "standard_error": 8.308, "cells": 6}, "refractive_index": {"mean": 2.223, "standard_error": 0.026, "cells": 4}, "static_dielectric_constant": {"mean": 23.537, "standard_error": 0.366, "cells": 4}, "tauc_gap_ev": {"mean": 4.26, "standard_error": 0.065, "cells": 4}, "mean_coordination": {"mean": 5.622, "standard_error": 0.068, "cells": 6}, "mean_bond_length_angstrom": {"mean": 1.942, "standard_error": 0.006, "cells": 6}, "formation_energy_ev_per_atom": {"mean": -3.12, "standard_error": 0.007, "cells": 6}, "reuss_lower_bound_on_youngs_modulus_gpa": 78.609, "neighbours": {"O": {"Ta": {"number": 1.449, "median_distance_angstrom": 1.963}, "Ti": {"number": 1.009, "median_distance_angstrom": 1.912}}, "Ta": {"O": {"number": 5.783, "median_distance_angstrom": 1.963}}, "Ti": {"O": {"number": 5.405, "median_distance_angstrom": 1.912}}}, "spectrum": {"note": "Near and below the gap it includes the defect states that so fast a quench leaves.", "photon_energy_ev": [3.3, 3.8, 4.3, 4.8, 5.3, 5.8, 6.3, 6.8, 7.3], "epsilon_2": [0.0, 0.0, 0.066, 1.015, 3.238, 5.258, 5.75, 5.922, 5.688]}, "notes_on_the_results": {"remarks": ["HSE06's highest filled and lowest empty levels at Γ, which may be a defect's, lie 4.40, 4.21, 4.03, 4.31 eV apart in the cells. It puts the six levels on each side of the gap 1.17 eV further apart, on average, than r²SCAN does.", "Tauc's line is fitted to the cells' mean r²SCAN spectrum of independent electrons, raised by that much, where α is 30,000 to 200,000 cm⁻¹. α first reaches 10,000 cm⁻¹ at 4.40 eV and 100,000 cm⁻¹ at 4.85 eV.", "The cells' own indices are 2.189, 2.229, 2.293, 2.179, and those cells' mean density is 6.284 g/cm³."]}, "run_times": ["melt and quench on the learned potential PET-MAD-S 1.6 (with VASP's single points, to correct its pressure), 6 runs (98 to 102 atoms): 4,567 to 12,454 s each on 4 vCPUs (AMD EPYC, Intel Xeon).", "r²SCAN+rVV10 relaxation in VASP, 6 runs (98 to 102 atoms): 678 to 2,028 s each on 16 vCPUs (AMD EPYC, Intel Xeon).", "r²SCAN response to a field in VASP, 4 runs (98 to 102 atoms): 1,028 to 2,918 s each on 16 vCPUs (AMD EPYC, Intel Xeon).", "r²SCAN+rVV10 force constants in VASP, 4 runs (98 to 102 atoms): 632 to 1,084 s each on 16 vCPUs (AMD EPYC, Intel Xeon).", "r²SCAN+rVV10 elastic constants in VASP, 6 runs (98 to 102 atoms): 911 to 2,391 s each on 16 vCPUs (AMD EPYC, Intel Xeon).", "HSE06 levels in VASP, 4 runs (98 to 102 atoms): 230 to 452 s each on 16 vCPUs (AMD EPYC, Intel Xeon).", "r²SCAN optical spectrum in VASP, 4 runs (98 to 102 atoms): 550 to 944 s each on 16 vCPUs (AMD EPYC, Intel Xeon)."]}